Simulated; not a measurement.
{"formula": "C10H8N6O4Tl2", "space_group": "P2_1/c", "property": "spin–orbit splittings at the band edges", "method": {"name": "r²SCAN with spin–orbit coupling", "program": "dft", "known_error": "In our tests on 11 semiconductors with no atom heavier than tellurium, r²SCAN's split-off energies were typically 5% under the measured ones (in Carrier and Wei, arXiv:cond-mat/0403409), while its gaps are usually too narrow, and its spin splittings have had only one test against measurement (Sakano et al., arXiv:1205.3005)."}, "notes": ["The bands, and so the gap, were made self-consistent with spin–orbit coupling, with no atom moved.", "The crystal has an inversion, which with time reversal keeps every level twofold, so no band's spins are split.", "Coordinates of k are in the reciprocal axes of the conventional cell.", "The remaining notes are on the crystal's structure and ground state.", "The gap in r²SCAN+rVV10 is typically 20 to 30% too narrow, by our tests."], "structure": {"cell": {"a": 4.263, "b": 13.618, "c": 11.711, "beta": 102.07}, "sites": [["Tl", "4e", 0.2305, 0.1406, 0.4631], ["C", "4e", 0.0629, 0.7108, 0.7811], ["C", "4e", 0.2259, 0.6283, 0.7459], ["C", "4e", 0.3385, 0.6446, 0.6362], ["C", "4e", 0.4272, 0.0984, 0.0275], ["C", "4e", 0.4294, 0.5252, 0.378], ["O", "4e", 0.136, 0.5468, 0.901], ["O", "4e", 0.2854, 0.7282, 0.5924], ["N", "4e", 0.0795, 0.2245, 0.19], ["N", "4e", 0.2519, 0.5464, 0.8074], ["N", "4e", 0.4837, 0.5749, 0.5833], ["H", "4e", 0.1657, 0.098, 0.0149], ["H", "4e", 0.1673, 0.5314, 0.3594], ["H", "4e", 0.4869, 0.0414, 0.2014], ["H", "4e", 0.4857, 0.6712, 0.4451]], "relaxed_in": "r²SCAN+rVV10", "starting_structure": "a measured one from the Crystallography Open Database"}, "values": {"r²SCAN_gap_without_the_coupling_eV": 2.16, "r²SCAN_gap_with_the_coupling_eV": 2.17, "valence_top_at": "near k = (0.25, 0, 0.17)", "conduction_bottom_at": "zone-boundary point k = (0, 0.5, 0)", "valence_spin_splitting_meV": 0, "valence_spin_splitting_coefficient_α_eV_Å": 0, "conduction_spin_splitting_meV": 0, "conduction_spin_splitting_coefficient_α_eV_Å": 0}, "ground_state": {"method": "r²SCAN+rVV10", "program": "dft", "energy_above_hull_meV_per_atom": 363, "magnetic_order": "none"}, "notes_on_the_results": {"notes": ["Without the coupling, neither edge is a threefold level that lies clear of the other bands, so no split-off energy is given."]}, "run_times": {"this_property": ["r²SCAN single point, 2 runs (60 atoms): 9 s (20 k-points) and 26 s (56 k-points) on 16 vCPUs.", "r²SCAN single point with band energies, 3 runs (60 atoms, 20 k-points): from 8 s (bands at 10 k-points) to 26 s (bands at 58 k-points) on 16 vCPUs (AMD EPYC), summing to 53 s.", "r²SCAN+SOC single point with band energies (60 atoms, 20 k-points, with a search for the band edges over many further k-points): 28 s on 16 vCPUs (AMD EPYC).", "Together these used 31 vCPU-minutes."]}}